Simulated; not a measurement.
{"formula": "Ca2YPt7P3", "space_group": "I-4m2", "property": "optical response and colour of a metal", "method": {"name": "r²SCAN", "program": "dft", "known_error": "In our tests on 21 metals, its reflectance near 633 nm missed the measured one by 4 percentage points in the median, but by 19 to 28 in copper, TiN and AuAl₂, and in an earlier test by 38 in VN."}, "notes": ["The spectrum is that of independent particles, without local fields or spin–orbit coupling. The free electrons' damping isn't calculated, but taken as 0.1 eV. The transitions between bands are smeared by 0.1 eV, and their lifetimes, which would smooth peaks and dips, are left out.", "A reflectance is a flat surface's at normal incidence, and the colour is that of its mirror reflection in daylight. They and ε are means over polarisations. The film is free-standing and has that mean ε, and the sunlight is AM1.5G. The sphere is far smaller than the wavelength, and a value for a range is a mean over photon energy.", "The lowest plasmon is taken as the first energy at which ε₁ rises through zero with an ε₂ under 2, or under 5 if that zero is sharp. The strongest peak of energy loss can lie far higher. Over 8 eV ε₁ often grazes zero, so the plasmon can be many eV wide, and another zero could have counted. Its energy hasn't been tested against measurement."], "values": {"unscreened_plasma_energy_of_free_electrons_eV": 2.6, "least_unscreened_plasma_energy_over_polarisations_eV": 1.57, "polarisation_of_plasmon_and_onset": "across c", "lowest_plasmon_eV": 14.31, "interband_onset_eV": null, "reflectance_percent": {"450 nm": 46, "550 nm": 52, "633 nm": 53, "650 nm": 54}, "permittivity_at_633_nm": {"ε1": 0.57, "ε2": 20}, "interband_ε2": {"0.5 eV": 25, "0.75 eV": 28, "1 eV": 38, "1.25 eV": 34, "1.5 eV": 34, "2 eV": 20, "3 eV": 13, "5 eV": 7.6}, "colour_CIELAB": {"L*": 78, "a*": -2, "b*": 6, "C*": 6}, "sunlight_absorbed_by_an_opaque_piece_percent": 45, "daylight_through_a_10_nm_film_percent": 24, "width_of_hyperbolic_range_eV": 0.0, "absorption_of_a_small_sphere_in_water_um2_per_um3": {"400 to 700 nm": 16, "700 to 1350 nm": 4.1}, "mean_interband_ε2_from_800_to_2500_nm": 32}, "structure": {"cell": {"a": 4.085, "c": 27.319}, "sites": [["Ca", "4e", 0, 0, 0.1688], ["Y", "2a", 0, 0, 0], ["Pt", "2b", 0, 0, 0.5], ["Pt", "4e", 0, 0, 0.2914], ["Pt", "4f", 0, 0.5, 0.0769], ["Pt", "4f", 0, 0.5, 0.5782], ["P", "2c", 0, 0.5, 0.25], ["P", "4e", 0, 0, 0.375]], "relaxed_in": "r²SCAN", "starting_structure": "a guess, made by putting other elements into another crystal's structure, and relaxing or resizing it with learned potentials"}, "ground_state": {"method": "r²SCAN", "program": "dft", "energy_above_hull_meV_per_atom": 0, "magnetic_order": "none"}, "notes_on_the_results": {"notes": ["The free electrons' plasma energy is 2.60 eV (3.0 across c and 1.6 along c). The plasmon is given for light polarised across c, where the crystal conducts best. That polarisation's ε₁ first rises through zero at 0.57 eV, but with an ε₂ of 29 that is too damped to count as a plasmon. The lowest zero that is sharp, or has little loss, is the plasmon at 14.31 eV.", "Up to 8 eV, the mean ε₂ of the transitions between bands has a local peak of 40 at 1.0 eV. For light polarised across c, the ε₂ of the transitions between bands is already over 1 at 0.3 eV, the lowest energy that is looked at, so no onset is given. A clear window, in which it stays under 1 just above the plasmon, is looked for only where the plasmon lies under 5 eV.", "The absorption of a small sphere of it in water has no strong, clear peak between 0.5 and 5 eV, but rises to 51 μm² per μm³ by 5 eV. The sphere's plasmon needs ε₁ near −3.5 and a small ε₂.", "From 3.49 eV to 4.56 eV, ε₁ is negative for one polarisation and positive for another, and that is the widest of several such stretches. But to count as hyperbolic it has to be larger in size than ε₂ in both, and no such range is 0.05 eV wide. Within that stretch it comes nearest at 4.44 eV, where ε is 1.2 + 7.8i across c and −0.66 + 7.5i along c."]}, "run_times": {"this_property": ["r²SCAN single point with independent-particle optics (13 atoms, 256 k-points, 128-point k-mesh for the optics, 207 bands, k·p interpolation between the k-points): 2.5 min on 4 vCPUs (AMD EPYC)."]}}